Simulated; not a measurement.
{"formula": "CdZnSeS", "space_group": "P3m1", "property": "relaxed structure and formation energy", "method": {"name": "r²SCAN", "program": "dft", "known_error": "On compounds other than oxides and halides in our tests, it missed measured formation enthalpies by 0.06 eV per atom and volumes by 1.6% on average. Its competing phases and elements may have used any of our builds. Put on one zero, their energies agreed within 0.13 meV per atom in nine of ten, but about one magnetic run in fifty ended in another state."}, "notes": ["A learned potential took the relaxation's first steps, and DFT finished it. No distortion of lower symmetry was looked for, except any that an order of spins or orbitals brings, so the crystal may be unstable against one.", "The hull is built from a list of measured and predicted phases of these elements, in the same method. Most of those were relaxed by a learned potential and then loosely by DFT, which in a few left the potential's cell as it was.", "Our list of phases has no other structure of this formula, so none was compared.", "The relaxed crystal is itself among the listed phases, one from the Materials Project.", "The gap in r²SCAN is typically 20 to 30% too narrow, by our tests."], "structure": {"cell": {"a": 4.041, "c": 6.775}, "sites": [["Cd", "1a", 0, 0, 0], ["Zn", "1b", "1/3", "2/3", 0.4721], ["Se", "1b", "1/3", "2/3", 0.833], ["S", "1a", 0, 0, 0.3733]], "relaxed_in": "r²SCAN", "before_relaxation": {"source": "a calculated one from the Materials Project", "space_group": "P3m1", "cell": {"a": 4.108, "c": 6.828}, "sites": [["Cd", "1a", 0, 0, 0], ["Zn", "1b", "1/3", "2/3", 0.4725], ["Se", "1b", "1/3", "2/3", 0.8366], ["S", "1a", 0, 0, 0.375]]}}, "values": {"formation_energy_eV_per_atom": -0.786, "energy_above_hull_meV_per_atom": 87, "cohesive_energy_eV_per_atom": 2.79, "band_gap_eV": 1.15, "gap_is_direct": true, "least_direct_gap_eV": 1.15, "density_g_per_cm3": 5.0, "volume_Å3_per_atom": 23.96, "magnetic_order": "none", "dimensions_of_bonding": 3, "is_polar": true, "nearest_neighbours_Å": {"Zn–S": 2.43, "Zn–Se": 2.45, "Cd–S": 2.53}, "neighbours": {"Cd": "1 S at 2.53 Å and 3 Se at 2.59 Å [CdSSe₃ tetrahedron, angles 102 to 116°]", "Zn": "3 S at 2.43 Å and 1 Se at 2.45 Å [ZnS₃Se tetrahedron, angles 106 to 113°]", "Se": "1 Zn at 2.45 Å and 3 Cd at 2.59 Å", "S": "3 Zn at 2.43 Å and 1 Cd at 2.53 Å"}, "shortest_distances_of_other_pairs_Å": {"Cd–Zn": 3.96}, "lowest_mixture_of_other_formulas": [{"formula": "CdSe", "space_group": "P6_3mc", "share_of_atoms": 0.5, "formation_energy_eV_per_atom": -0.765, "structure_is_from": "the Materials Project"}, {"formula": "ZnS", "space_group": "F-43m", "share_of_atoms": 0.5, "formation_energy_eV_per_atom": -0.982, "structure_is_from": "the Materials Project"}], "energy_above_that_mixture_meV_per_atom": 87}, "measured": ["Measured on Cd0.5Zn0.5S0.5Se0.5 (wurtzite, P63mc): band gap 2.45 eV (film, 300 K, optical transmission).", "Measured on Cd0.5Zn0.5S0.5Se0.5 (wurtzite, P63mc): band gap 2.43 eV (film, 300 K, optical transmission)."], "notes_on_the_results": {"notes": ["Through its 3 Se and 1 S, Cd shares corners with 6 Cd (Cd–Se–Cd 102°) and 6 Zn. Through its 1 Se and 3 S, Zn shares corners with 6 Cd and 6 Zn (Zn–S–Zn 113°).", "The formation energy is relative to hcp Cd, hcp Zn, trigonal Se and orthorhombic S₈.", "No moments survive from a start with parallel spins.", "The band gap is direct, at Γ."]}, "run_times": {"relaxation_and_ground_state": ["The learned potential PET-MAD, first guess at the structure, which DFT may not use (4 atoms): 10 s on 4 vCPUs (AMD EPYC).", "r²SCAN single point, 2 runs (4 atoms): 7 s (450 k-points) and 8 s (144 k-points, spin-polarised) on 4 vCPUs (AMD EPYC).", "r²SCAN relaxation (4 atoms, 144 k-points, 4 steps): 8 s on 4 vCPUs (AMD EPYC).", "r²SCAN single point with band energies, 2 runs (4 atoms, 144 k-points): 5 s (bands at 4 k-points) and 9 s (bands at 82 k-points) on 4 vCPUs (AMD EPYC).", "Together these used 3.1 vCPU-minutes."]}}